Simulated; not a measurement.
{"formula": "C16H20Br6N6O2Re", "space_group": "P-1", "property": "effective masses", "method": {"name": "r²SCAN+rVV10 without spin–orbit coupling or phonons, as the bare bands' conductivity masses, averaged over each edge's carriers at 300 K", "program": "The DFT code and BoltzTraP2 26.3.1"}, "notes": ["A carrier's mass is the harmonic mean over directions.", "The distance to the next band is the least at one k-point, among the states within 0.1 eV of the edge.", "A density-of-states mass is that of one band with both spins which would hold as many carriers.", "Spin–orbit coupling on its heavy atoms can change the masses markedly.", "The moments are held in their order, which a real crystal may have lost at 300 K. Another order, even of nearly the same energy, can halve or double a heavy mass.", "Values are capped at 50 mₑ. A heavier mass is only rough, and the interpolation's noise can make it far too light.", "Coordinates of k are in the reciprocal axes of the conventional cell.", "The remaining notes are on the crystal's structure and ground state.", "Without a U, the gap in r²SCAN+rVV10 of a compound with moments on an open d shell can be several times too narrow.", "With spin–orbit coupling a gap in r²SCAN+rVV10 is usually too narrow, so it needn't be nearer the real one than the gap without.", "The magnetic orders were compared without spin–orbit coupling, which is strong on Re, and can change which is lowest.", "r²SCAN+rVV10 can choose the wrong magnetic order, or give one to a crystal that really has none."], "caution": "Some of these results are doubtful; see the notes after them.", "structure": {"cell": {"a": 8.13, "b": 8.818, "c": 9.605, "alpha": 70.44, "beta": 70.93, "gamma": 82.78}, "sites": [["Re", "1a", 0, 0, 0], ["C", "2i", 0.1852, 0.2794, 0.2884], ["C", "2i", 0.2267, 0.6365, 0.4226], ["C", "2i", 0.2368, 0.5005, 0.5441], ["C", "2i", 0.2927, 0.7862, 0.4017], ["C", "2i", 0.3159, 0.5211, 0.6454], ["C", "2i", 0.3711, 0.8062, 0.5016], ["C", "2i", 0.3803, 0.6697, 0.6253], ["C", "2i", 0.4888, 0.2364, 0.2098], ["O", "2i", 0.3311, 0.1782, 0.3155], ["N", "2i", 0.3485, 0.4205, 0.7768], ["N", "2i", 0.4237, 0.4925, 0.8382], ["N", "2i", 0.4431, 0.6426, 0.7478], ["H", "2i", 0.0708, 0.2218, 0.3802], ["H", "2i", 0.1653, 0.6313, 0.3396], ["H", "2i", 0.1732, 0.2885, 0.1757], ["H", "2i", 0.1865, 0.3848, 0.5624], ["H", "2i", 0.1978, 0.3997, 0.2926], ["H", "2i", 0.2792, 0.8887, 0.3049], ["H", "2i", 0.3199, 0.3001, 0.8344], ["H", "2i", 0.4183, 0.9216, 0.4859], ["H", "2i", 0.4159, 0.8626, 0.787], ["H", "2i", 0.4837, 0.2963, 0.0916], ["Br", "2i", 0.0775, 0.7044, 0.0429], ["Br", "2i", 0.1151, 0.0534, 0.7112], ["Br", "2i", 0.297, 0.0508, 0.0006]], "relaxed_in": "r²SCAN+rVV10", "starting_structure": "a measured one from the Crystallography Open Database"}, "values": {"electron_mass_mₑ": 5.1, "electron_masses_by_direction_mₑ": {"at 15° from [101]": 3.1, "at 12° from [1−1−1]": 5.7, "at 11° from [11−1]": 11}, "electron_density_of_states_mass_mₑ": 2.6, "effective_density_of_conduction_states_at_300_K_per_cm3": 1e+20, "conduction_bottom_at": "zone-boundary point k = (0.5, 0, 0)", "distance_to_the_next_conduction_band_of_its_spin_eV": 0.01, "distance_to_the_conduction_bottom_of_the_other_spin_eV": 0.17, "hole_mass_mₑ": 40, "hole_masses_by_direction_mₑ": {"at 16° from a": 28, "at 22° from the normal to the ac plane": 36, "at 2° from the normal to the ab plane": "over 50"}, "hole_density_of_states_mass_mₑ": 10, "effective_density_of_valence_states_at_300_K_per_cm3": 8.4e+20, "valence_top_at": "zone-boundary point k = (0, 0, 0.5)", "distance_to_the_next_valence_band_of_its_spin_eV": 0.0, "distance_to_the_valence_top_of_the_other_spin_eV": 0.6}, "ground_state": {"method": "r²SCAN+rVV10", "program": "dft", "energy_above_hull_meV_per_atom": 308, "magnetic_order": "ferromagnetic", "kind_of_order_is_decided_in_this_method": false}, "notes_on_the_results": {"notes": ["Holes, whose edge lies at the zone-boundary point k = (0, 0, 0.5): 27.9 mₑ at 16° from a, 36.2 at 22° from the normal to the ac plane and 89 at 2° from the normal to the ab plane, with a harmonic mean of 40.1. Their density-of-states mass, that of one band with both spins which would hold as many carriers as all their valleys do, is 10.4 mₑ. At the edge's own wavevector, the next band of its spin lies 0.04 eV lower. Among the states within 0.1 eV of the edge, that vertical distance falls to zero. The other spin's edge lies about 0.60 eV lower.", "The remaining notes are on the crystal's structure and ground state.", "The magnetic order is undecided, since the lowest states are too close to rank with confidence. The spins lie 8.1 Å or more apart and hardly couple, so they would be paramagnetic at all but the lowest temperatures."], "on_the_method": {"known_error": "We have no test on magnets or on crystals of molecules or on bands as narrow as its electrons' and holes', whose masses depend strongly on the functional, and whose real carriers often hop as small polarons."}}, "run_times": {"this_property": ["r²SCAN+rVV10 single point with band energies, 4 runs (51 atoms, 72 k-points, spin-polarised): from 53 s (bands at 50 k-points) to 2.3 min (bands at 320 k-points) on 16 vCPUs, summing to 6.5 min.", "BoltzTraP2, band interpolation and Boltzmann transport (51 atoms, 10 bands, 305 irreducible k-points): 3 s on 4 vCPUs (AMD EPYC).", "Together these used 1.8 vCPU-hours."]}}